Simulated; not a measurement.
{"formula": "ZrIrPdGa", "space_group": "I-4m2", "property": "plasma frequency and Fermi velocity", "method": {"name": "r²SCAN", "program": "The DFT code and BoltzTraP2 26.3.1", "known_error": "In our tests on 28 metals, its plasma frequencies missed the measured ones by 13% in the median and were mostly too high, most of all in the magnets Fe and FeSn, at 1.7 and 2.6 times the measured."}, "notes": ["BoltzTraP2 interpolated the bands from 725 irreducible k-points. The sums over the Fermi surface are at 300 K, without spin–orbit coupling. The plasma frequency is Drude's, unscreened. All electrons are taken to have one mean free path λ, which isn't calculated. Correlations that make electrons heavier are left out."], "values": {"plasma_frequency_eV": 1.79, "rms_fermi_velocity_1e5_m_per_s": 3.32, "resistivity_times_mean_free_path_1e-16_ohm_m2": 56.8, "lowest_plasma_frequency_eV": 1.62, "highest_plasma_frequency_eV": 2.09, "resistivity_times_mean_free_path_along_best_axis_1e-16_ohm_m2": 38.6, "resistivity_times_mean_free_path_along_worst_axis_1e-16_ohm_m2": 74.2}, "structure": {"cell": {"a": 4.116, "c": 7.55}, "sites": [["Zr", "2a", 0, 0, 0], ["Ir", "2c", 0, 0.5, 0.25], ["Pd", "2d", 0, 0.5, 0.75], ["Ga", "2b", 0, 0, 0.5]], "relaxed_in": "r²SCAN", "starting_structure": "a calculated one from the Alexandria database"}, "ground_state": {"method": "r²SCAN", "program": "dft", "energy_above_hull_meV_per_atom": 64, "magnetic_order": "none"}, "notes_on_the_results": {"notes": ["The plasma frequency is 1.62 eV in the ab plane and 2.09 along c, with a root mean square of 1.79. On their own k-mesh, these sums have 0.18 states per eV and atom at the Fermi level.", "The resistivity times λ is 74.2 × 10⁻¹⁶ Ω m² in the ab plane and 38.6 along c, with a harmonic mean of 56.8."]}, "run_times": {"this_property": ["r²SCAN single point with band energies, 5 runs (4 atoms, 800 k-points): from 7 s (bands at 114 k-points) to 29 s (bands at 725 k-points) on 4 vCPUs (AMD EPYC), summing to 83 s.", "BoltzTraP2, band interpolation and Boltzmann transport, 3 runs (4 atoms, 5 bands): from 6 s (114 irreducible k-points) to 8 s (725 irreducible k-points) on 4 vCPUs (Intel Xeon), summing to 21 s.", "Together these used 6.9 vCPU-minutes."]}}